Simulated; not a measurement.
{"formula": "Mg8PdIn2", "space_group": "Immm", "property": "Bader charges", "method": {"name": "r²SCAN, with Bader's analysis of the density", "program": "our DFT code", "known_error": "In our tests on over 100 crystals, our DFT code's and VASP's mean charges of an element differed by 0.01 e in the median, and by about 0.3 e at most, in perchlorates, where our DFT code's match a calculation with all the electrons."}, "notes": ["Sites are numbered by element in the order of the structure's list, and are given only where an element's atoms differ by 0.05 e or more.", "A Bader charge is not an oxidation state: in a salt it's usually smaller, and in an alloy it also counts how the atoms share the space.", "Our own script averages the atoms' charges, and gives any maximum of the density on a bond between two like atoms of a non-metal or metalloid to those atoms.", "Electrons between the atoms, as in an electride, count as an atom's unless the density has a maximum there."], "caution": "The crystal's structure or ground state is in some doubt; see the notes after the results.", "structure": {"cell": {"a": 4.847, "b": 6.744, "c": 14.391}, "sites": [["Mg", "4g", 0, 0.2367, 0], ["Mg", "4i", 0, 0, 0.1797], ["Mg", "8l", 0, 0.2399, 0.3649], ["Pd", "2b", 0, 0.5, 0.5], ["In", "4j", 0.5, 0, 0.3198]], "relaxed_in": "r²SCAN", "starting_structure": "a calculated one from the Alexandria database"}, "values": {"mean_charges_e": {"Mg": 1.39, "Pd": -4.75, "In": -3.19}, "charges_of_unlike_sites_e": {"Mg1": 1.41, "Mg2": 1.34, "Mg3": 1.41}, "mean_basin_volumes_Å3": {"Mg": 8.5, "Pd": 58.5, "In": 54.5}}, "ground_state": {"method": "r²SCAN", "program": "our DFT code", "energy_above_hull_meV_per_atom": 16, "magnetic_order": "none"}, "notes_on_the_results": {"notes": ["The remaining notes are on the crystal's structure and ground state.", "Another structure of this formula, one from Alexandria in space group I4/mmm, lies 12 meV per atom below the crystal."]}, "run_times": {"this_property": ["Our DFT code, r²SCAN single point with Bader charges (11 atoms, 432 k-points): 9 s on 16 vCPUs (AMD EPYC)."]}}